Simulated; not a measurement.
{"material": "amorphous SiO₂/largely crystalline HfO₂ with an oxide layer of 75% Nb and 25% Ge", "family": "dipole layers between amorphous silica and largely crystalline hafnia", "design": {"dopant": "Ge", "codopant": "Nb", "share": 75}, "added_cations_1e14_per_cm2": {"Ge": 1.81, "Nb": 5.44}, "method": "Learned potentials made this structure. NEP89 quenched the two films, and PET-MAD relaxed them, and then, with every mass set to 25 u, melted the middle of the stack at 5000 K, held it at 3200 K for 4.5 ps, cooled it to 1400 K in 9 ps and then to 100 K, and relaxed it. r²SCAN at 500 eV (PAW, Γ point, dipole correction) then relaxed it for up to 12 steps, towards 0.12 eV/Å. Atoms tagged 0 stayed where the potentials put them, and those tagged 2 moved as one body. The undoped stacks' and crystalline oxides' values were calculated beforehand in the DFT code, with the same PAW files. A threshold shift is the vacuum step of a blank, which is the same stack with a layer of HfO₂, less this stack's.", "check_against_measurements": "This method missed its check: for six elements, differences between mean shifts were 0.32 V off, where 0.25 was allowed and predicting no change gives 0.44. That supports a large change's direction, and not its size. The other quantities are unchecked. No measured shift was compared for Ge. No measured shift was compared for Nb.", "limits": "There is no silicon channel, gate metal or fixed charge, and the layer was put at the interface by hand. The potentials have no explicit long-range electrostatics. PET-MAD's energies favour large dipoles more than r²SCAN's do, so it probably exaggerates differences between layers. The slab's free faces can set its gap. The melt's height is fixed by an assumed volume for each oxide, which the added thickness mostly repeats.", "note": "This is one small glass. Its step scatters from glass to glass by 0.6 to 1.2 V, depending on the layer, so only the mean of many is a prediction. A state's shares are as the DFT code divides it among the atoms, and another division would give other shares.", "zero_of_the_shifts": "The blank only adds HfO₂ to HfO₂, which should shift nothing, yet its vacuum step lies 0.26 ± 0.05 V from that of the stack with no layer, for an unknown cause. So the zero of these shifts is unsure by about that much, and those from the blank were mostly more negative than the measured ones. This layer's mean shift is negative from the blank and positive from the stack with no layer, so the calculation doesn't show which way it moves a threshold.", "threshold_shift_of_all_cells_V": {"mean": -0.16, "standard_error": 0.061, "cells": 126, "mean_from_the_stack_with_no_layer": 0.1}, "r2SCAN": {"vacuum_step_hafnia_less_silica_eV": -2.037, "slab_gap_eV": 3.435, "highest_filled_state_shares": {"O": 0.95, "Si": 0.0, "Hf": 0.03, "Ge": 0.01, "Nb": 0.01}, "lowest_empty_state_shares": {"O": 0.32, "Si": 0.0, "Hf": 0.06, "Ge": 0.0, "Nb": 0.61}, "threshold_shift_V": 0.445, "largest_force_left_eV_per_angstrom": 0.1, "dopants": {"Ge": {"effective_coordination_number": 3.95, "oxygen_bond_angstrom": 1.753, "share_of_its_oxygens_on_Si": 0.0, "share_of_its_oxygens_on_Hf": 0.57}, "Nb": {"effective_coordination_number": 4.89, "oxygen_bond_angstrom": 1.919, "share_of_its_oxygens_on_Si": 0.04, "share_of_its_oxygens_on_Hf": 0.79}}, "Si_O_Si_bridges": 47, "oxygens_on_one_Si": 2, "O_O_bonds": 0}, "structure_from_the_learned_potentials": {"cell_angstrom": [10.5, 10.5, 30.0], "elements": "O O O Si O O Si O O Si Si Si O O Si Si O Si O Si O Si Si Si O O Si O Si O O O Si Si O O Si O O Si O O Si O O O O O O O O O O Si O Si Si O O Si O O O O O O O O Si O O O O O O O Hf Hf Hf Hf Hf Hf O Hf O Hf O O O O Hf O Hf O O O Hf O O Hf O O O O O O Hf Hf O O O O Hf Hf O O O O O O O O O O Hf O O O O O Hf Hf Hf Hf O Hf O Hf O O O O O Hf O O Ge Nb O O O Nb O O O O Nb O O O Nb O O O O O Ge Nb O Nb O", "tags": "100100001000001110111101111100100010100001000010111100110001100001110101211222212111111212221122221122111111212121212111212221212211222212121221111111111111111111111111111", "positions_angstrom": [[1.248, 10.222, 12.995], [1.394, 6.51, 7.645], [8.62, 4.161, 5.387], [0.438, 6.5, 11.239], [8.257, 10.079, 8.927], [5.277, 7.773, 5.859], [3.845, 8.242, 6.427], [9.301, 0.424, 6.826], [4.898, 8.37, 10.361], [4.896, 7.31, 9.138], [1.675, 0.043, 9.013], [8.517, 4.153, 8.515], [9.757, 8.275, 7.559], [2.667, 0.768, 7.976], [8.318, 9.922, 10.588], [6.98, 2.236, 11.274], [7.999, 3.39, 11.819], [6.628, 7.547, 6.713], [4.278, 5.938, 9.805], [2.53, 0.13, 12.103], [4.028, 2.161, 10.109], [7.265, 7.589, 12.07], [4.367, 3.67, 6.43], [4.513, 8.253, 11.946], [9.645, 9.773, 11.566], [9.799, 5.478, 11.827], [8.329, 4.928, 11.409], [0.647, 7.715, 12.304], [2.022, 5.938, 6.262], [6.277, 7.185, 8.28], [7.556, 8.495, 10.769], [3.202, 4.806, 6.296], [3.911, 0.792, 6.965], [8.727, 9.536, 7.477], [6.526, 2.615, 9.745], [3.847, 7.892, 8.031], [0.029, 9.139, 12.829], [3.892, 2.138, 6.007], [4.679, 3.568, 8.019], [0.535, 7.675, 8.365], [0.061, 2.708, 6.556], [7.157, 5.98, 11.838], [7.195, 4.681, 6.058], [7.486, 8.92, 6.645], [1.434, 8.998, 8.609], [0.747, 5.16, 5.545], [8.511, 7.776, 13.051], [3.81, 9.864, 6.184], [0.002, 7.121, 9.8], [7.584, 0.738, 11.208], [5.908, 8.136, 12.77], [9.951, 0.352, 16.903], [7.202, 4.192, 7.596], [10.064, 4.243, 6.207], [8.09, 5.493, 15.135], [3.412, 5.629, 11.18], [5.148, 2.332, 8.948], [7.341, 6.294, 5.996], [0.371, 0.977, 8.812], [4.108, 2.592, 11.676], [2.152, 0.061, 10.537], [2.702, 7.331, 5.673], [9.688, 4.899, 7.658], [8.979, 2.593, 8.632], [5.714, 4.137, 5.58], [1.805, 5.669, 10.977], [3.795, 4.18, 11.79], [8.29, 4.995, 9.814], [9.943, 1.676, 7.68], [3.737, 6.854, 12.196], [5.21, 1.019, 7.961], [3.705, 9.552, 12.405], [9.979, 0.89, 24.613], [9.584, 2.1, 14.452], [1.204, 6.562, 19.137], [1.23, 3.283, 22.597], [2.983, 4.7, 23.078], [1.23, 2.038, 24.184], [8.236, 7.282, 24.188], [9.844, 5.792, 19.344], [6.482, 4.702, 23.077], [8.255, 3.051, 20.441], [3.126, 1.895, 20.562], [8.187, 8.304, 20.531], [1.416, 2.548, 16.175], [8.55, 7.429, 14.972], [9.96, 7.192, 20.777], [8.241, 8.532, 22.605], [9.992, 1.957, 20.631], [1.232, 5.811, 22.797], [9.983, 9.947, 23.091], [1.234, 8.532, 22.604], [1.338, 2.881, 20.38], [2.914, 7.041, 20.864], [9.986, 8.579, 24.567], [2.981, 8.581, 24.561], [8.231, 2.035, 24.183], [2.98, 3.333, 24.553], [6.403, 7.27, 20.758], [6.396, 5.776, 19.324], [9.98, 3.332, 24.558], [4.731, 0.562, 22.794], [10.055, 9.718, 20.892], [7.208, 8.642, 15.554], [6.614, 9.78, 20.988], [2.873, 9.676, 20.946], [4.583, 8.337, 20.522], [4.936, 1.735, 16.53], [4.733, 5.815, 22.79], [10.123, 8.961, 14.496], [6.479, 3.332, 24.549], [4.62, 6.877, 19.089], [2.98, 9.949, 23.087], [3.21, 0.422, 19.025], [2.986, 6.138, 24.606], [6.507, 4.424, 20.93], [8.234, 0.559, 22.798], [10.012, 4.444, 20.805], [8.12, 4.408, 18.895], [2.892, 4.406, 20.946], [2.981, 0.892, 24.609], [6.372, 0.217, 17.305], [1.229, 0.56, 22.8], [4.729, 3.288, 22.594], [6.481, 9.95, 23.086], [6.531, 1.867, 20.712], [6.483, 6.138, 24.605], [8.193, 6.883, 19.039], [8.237, 3.283, 22.596], [8.234, 5.812, 22.794], [9.883, 0.412, 19.203], [4.811, 3.028, 20.475], [4.73, 2.038, 24.179], [4.734, 7.285, 24.184], [9.982, 6.137, 24.61], [9.983, 4.698, 23.082], [4.748, 8.246, 16.491], [1.233, 7.284, 24.189], [4.627, 4.467, 19.108], [6.484, 8.58, 24.558], [3.342, 0.676, 17.12], [4.732, 8.537, 22.602], [6.479, 0.892, 24.607], [1.245, 8.302, 20.385], [4.984, 9.814, 19.214], [5.01, 1.787, 18.753], [3.248, 7.867, 17.238], [7.651, 4.426, 16.628], [1.668, 5.124, 15.209], [3.057, 1.633, 12.458], [3.003, 6.094, 17.373], [3.013, 5.683, 19.44], [6.442, 5.632, 17.31], [5.194, 0.354, 15.084], [3.969, 3.464, 16.068], [9.497, 3.764, 16.908], [2.341, 4.234, 16.511], [5.63, 2.292, 12.184], [8.213, 1.641, 18.892], [8.132, 9.666, 19.024], [10.115, 2.157, 16.075], [2.835, 8.722, 18.741], [6.718, 2.921, 16.281], [9.749, 7.473, 16.652], [1.733, 4.103, 18.684], [0.354, 9.111, 18.507], [5.835, 9.554, 16.039], [6.612, 0.417, 19.32], [1.948, 8.514, 16.198], [0.217, 9.023, 16.575], [1.262, 1.216, 19.052]]}, "structure_after_r2SCAN": {"cell_angstrom": [10.5, 10.5, 30.0], "elements": "O O O Si O O Si O O Si Si Si O O Si Si O Si O Si O Si Si Si O O Si O Si O O O Si Si O O Si O O Si O O Si O O O O O O O O O O Si O Si Si O O Si O O O O O O O O Si O O O O O O O Hf Hf Hf Hf Hf Hf O Hf O Hf O O O O Hf O Hf O O O Hf O O Hf O O O O O O Hf Hf O O O O Hf Hf O O O O O O O O O O Hf O O O O O Hf Hf Hf Hf O Hf O Hf O O O O O Hf O O Ge Nb O O O Nb O O O O Nb O O O Nb O O O O O Ge Nb O Nb O", "tags": "100100001000001110111101111100100010100001000010111100110001100001110101211222212111111212221122221122111111212121212111212221212211222212121221111111111111111111111111111", "positions_angstrom": [[1.298, 10.277, 12.926], [1.394, 6.51, 7.645], [8.62, 4.161, 5.387], [0.461, 6.505, 11.215], [8.257, 10.079, 8.927], [5.277, 7.773, 5.859], [3.845, 8.242, 6.427], [9.301, 0.424, 6.826], [4.918, 8.379, 10.358], [4.896, 7.31, 9.138], [1.675, 0.043, 9.013], [8.517, 4.153, 8.515], [9.757, 8.275, 7.559], [2.667, 0.768, 7.976], [8.316, 9.942, 10.567], [7.0, 2.251, 11.266], [8.023, 3.4, 11.816], [6.628, 7.547, 6.713], [4.297, 5.944, 9.819], [2.602, 0.164, 12.068], [4.038, 2.188, 10.117], [7.304, 7.608, 12.071], [4.367, 3.67, 6.43], [4.555, 8.27, 11.944], [9.695, 9.816, 11.469], [9.834, 5.486, 11.818], [8.358, 4.939, 11.412], [0.692, 7.752, 12.242], [2.022, 5.938, 6.262], [6.277, 7.185, 8.28], [7.575, 8.512, 10.768], [3.202, 4.806, 6.296], [3.911, 0.792, 6.965], [8.727, 9.536, 7.477], [6.535, 2.608, 9.738], [3.847, 7.892, 8.031], [0.096, 9.199, 12.698], [3.892, 2.138, 6.007], [4.679, 3.568, 8.019], [0.535, 7.675, 8.365], [0.061, 2.708, 6.556], [7.197, 6.001, 11.852], [7.195, 4.681, 6.058], [7.486, 8.92, 6.645], [1.434, 8.998, 8.609], [0.747, 5.16, 5.545], [8.566, 7.84, 13.018], [3.81, 9.864, 6.184], [-0.004, 7.11, 9.787], [7.586, 0.742, 11.227], [5.949, 8.161, 12.774], [10.328, 0.633, 16.518], [7.202, 4.192, 7.596], [10.064, 4.243, 6.207], [8.532, 5.561, 14.82], [3.433, 5.654, 11.192], [5.148, 2.332, 8.948], [7.341, 6.294, 5.996], [0.371, 0.977, 8.812], [4.138, 2.632, 11.673], [2.215, 0.065, 10.512], [2.702, 7.331, 5.673], [9.688, 4.899, 7.658], [8.979, 2.593, 8.632], [5.714, 4.137, 5.58], [1.834, 5.692, 10.965], [3.809, 4.21, 11.814], [8.293, 4.994, 9.818], [9.943, 1.676, 7.68], [3.77, 6.879, 12.205], [5.21, 1.019, 7.961], [3.762, 9.581, 12.402], [10.337, 1.329, 24.211], [10.047, 2.334, 13.987], [1.572, 6.97, 18.771], [1.587, 3.722, 22.195], [3.34, 5.14, 22.676], [1.587, 2.477, 23.783], [8.593, 7.722, 23.786], [10.2, 6.245, 18.925], [6.839, 5.141, 22.675], [8.618, 3.471, 20.049], [3.471, 2.319, 20.174], [8.539, 8.737, 20.135], [1.847, 2.914, 15.739], [8.766, 7.541, 14.926], [10.311, 7.614, 20.387], [8.599, 8.971, 22.203], [10.346, 2.378, 20.242], [1.589, 6.25, 22.396], [10.34, 10.386, 22.689], [1.591, 8.972, 22.202], [1.686, 3.304, 19.97], [3.276, 7.438, 20.481], [10.343, 9.018, 24.165], [3.339, 9.02, 24.159], [8.588, 2.475, 23.781], [3.337, 3.772, 24.151], [6.735, 7.713, 20.348], [6.744, 6.204, 18.899], [10.338, 3.771, 24.156], [5.088, 1.002, 22.392], [10.389, 10.154, 20.513], [7.536, 8.874, 15.502], [7.014, 10.237, 20.595], [3.205, 10.093, 20.549], [4.915, 8.721, 20.13], [5.246, 2.062, 16.107], [5.09, 6.254, 22.388], [10.208, 9.066, 14.36], [6.836, 3.771, 24.147], [4.964, 7.285, 18.664], [3.337, 10.388, 22.685], [3.555, 0.828, 18.648], [3.344, 6.577, 24.204], [6.874, 4.862, 20.509], [8.591, 0.998, 22.396], [10.367, 4.877, 20.389], [8.517, 4.8, 18.473], [3.253, 4.822, 20.546], [3.338, 1.332, 24.207], [6.669, 0.567, 16.96], [1.586, 1.0, 22.398], [5.086, 3.728, 22.192], [6.838, 10.389, 22.684], [6.872, 2.305, 20.312], [6.84, 6.578, 24.203], [8.519, 7.298, 18.686], [8.594, 3.722, 22.194], [8.591, 6.251, 22.392], [10.232, 0.83, 18.819], [5.159, 3.447, 20.068], [5.087, 2.477, 23.777], [5.092, 7.724, 23.782], [10.339, 6.576, 24.208], [10.34, 5.137, 22.68], [4.997, 8.617, 16.055], [1.59, 7.723, 23.787], [4.984, 4.873, 18.691], [6.841, 9.02, 24.156], [3.68, 1.0, 16.733], [5.09, 8.976, 22.2], [6.836, 1.331, 24.205], [1.595, 8.706, 20.015], [5.313, 10.226, 18.888], [5.33, 2.187, 18.356], [3.532, 8.254, 16.846], [8.035, 4.6, 16.338], [2.078, 5.477, 14.75], [3.103, 1.66, 12.459], [3.318, 6.48, 16.976], [3.37, 6.084, 19.038], [6.904, 5.993, 16.894], [5.601, 0.664, 14.69], [4.366, 3.834, 15.65], [9.859, 3.87, 16.548], [2.734, 4.612, 16.07], [5.657, 2.347, 12.181], [8.56, 2.05, 18.522], [8.481, 10.076, 18.61], [10.58, 2.39, 15.609], [3.169, 9.114, 18.355], [7.038, 3.154, 15.963], [10.127, 7.584, 16.52], [2.106, 4.498, 18.285], [0.662, 9.46, 18.201], [6.163, 9.879, 15.705], [6.957, 0.831, 18.926], [2.187, 8.854, 15.836], [0.461, 9.246, 16.297], [1.605, 1.628, 18.65]]}, "run_times": ["melt and quench of 2 cells with the learned potential PET-MAD, 64 runs (171 atoms): 3,231 to 6,951 s each on 4 vCPUs (AMD EPYC).", "r²SCAN relaxation, 127 runs (171 atoms): 97 to 907 s each on 16 vCPUs (AMD EPYC, Intel Xeon).", "HSE06 single point, 4 runs (171 atoms): 388 to 1,281 s each on 16 vCPUs (AMD EPYC, Intel Xeon)."]}